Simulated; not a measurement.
{"formula": "LuAg2ScO4", "space_group": "P-3m1", "property": "Bader charges", "method": {"name": "r²SCAN, with Bader's analysis of the density", "program": "our DFT code", "known_error": "In our tests on over 100 crystals, our DFT code's and VASP's mean charges of an element differed by 0.01 e in the median, and by about 0.3 e at most, in perchlorates, where our DFT code's match a calculation with all the electrons."}, "notes": ["A Bader charge is not an oxidation state: in a salt it's usually smaller, and in an alloy it also counts how the atoms share the space.", "Our own script averages the atoms' charges, and gives any maximum of the density on a bond between two like atoms of a non-metal or metalloid to those atoms.", "The remaining notes are on the crystal's structure and ground state.", "r²SCAN puts Cu's and Ag's filled d levels too high, so such a compound's gap is typically 0.8 to 1.5 eV too narrow, and can close."], "values": {"mean_charges_e": {"Ag": 0.51, "Lu": 2.17, "Sc": 2.11, "O": -1.32}, "mean_basin_volumes_Å3": {"Ag": 21.3, "Lu": 11.5, "Sc": 8.7, "O": 13.6}}, "structure": {"cell": {"a": 3.302, "c": 12.443}, "sites": [["Ag", "2d", "1/3", "2/3", 0.2545], ["Lu", "1a", 0, 0, 0], ["Sc", "1b", 0, 0, 0.5], ["O", "2d", "1/3", "2/3", 0.0879], ["O", "2d", "1/3", "2/3", 0.4209]], "relaxed_in": "r²SCAN", "starting_structure": "a calculated one from the Open Quantum Materials Database"}, "ground_state": {"method": "r²SCAN", "program": "our DFT code", "energy_above_hull_meV_per_atom": 18, "magnetic_order": "none"}, "run_times": {"this_property": ["Our DFT code, r²SCAN single point with Bader charges (8 atoms, 363 k-points): 18 s on 4 vCPUs (Intel Xeon)."]}}